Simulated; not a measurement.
{"formula": "YbB6", "space_group": "Pm-3m", "property": "Bader charges", "method": {"name": "r²SCAN, with Bader's analysis of the density", "program": "our DFT code", "known_error": "In our tests on over 100 crystals, our DFT code's and VASP's mean charges of an element differed by 0.01 e in the median, and by about 0.3 e at most, in perchlorates, where our DFT code's match a calculation with all the electrons."}, "notes": ["A Bader charge is not an oxidation state: in a salt it's usually smaller, and in an alloy it also counts how the atoms share the space.", "Our own script averages the atoms' charges, and gives any maximum of the density on a bond between two like atoms of a non-metal or metalloid to those atoms.", "Electrons between the atoms, as in an electride, count as an atom's unless the density has a maximum there.", "The values leave out spin–orbit coupling.", "The remaining notes are on the crystal's structure and ground state.", "r²SCAN binds trivalent Yb too weakly, by about 0.6 eV for each Yb atom beyond its usual error, and divalent YbCl₂ by 0.4, in our tests against measurement. It also puts Yb's filled 4f levels too high, which narrows the gap of a compound of divalent Yb or closes it."], "values": {"mean_charges_e": {"Yb": 1.66, "B": -0.28}, "mean_basin_volumes_Å3": {"Yb": 15.4, "B": 9.0}}, "structure": {"cell": {"a": 4.111}, "sites": [["Yb", "1a", 0, 0, 0], ["B", "6f", 0.2006, 0.5, 0.5]], "relaxed_in": "r²SCAN", "starting_structure": "a calculated one from the Materials Project"}, "ground_state": {"method": "r²SCAN", "program": "our DFT code", "energy_above_hull_meV_per_atom": 0, "magnetic_order": "none"}, "notes_on_the_results": {"notes": ["The remaining notes are on the crystal's structure and ground state.", "Spin–orbit coupling takes the ground state's density of states at the Fermi level from 0.25 to 0.50 per eV per atom."]}, "run_times": {"this_property": ["Our DFT code, r²SCAN single point with Bader charges (7 atoms, 1,372 k-points): 10 s on 4 vCPUs (AMD EPYC)."]}}